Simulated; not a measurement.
{"formula": "Ba2InO3F", "space_group": "P4/nmm", "property": "electric field gradients and quadrupole couplings", "method": {"name": "r²SCAN", "program": "dft", "known_error": "In our tests on 74 crystals, 83 quadrupole couplings of various elements lay typically 10% from the measured ones, and within 25% four times in five, though small ones can be far off."}, "notes": ["The gradients are for atoms at rest. Vzz is the tensor's principal value of largest size. A coupling is the size of eQVzz/h, for the isotope's tabulated quadrupole moment Q (Stone, IAEA, INDC(NDS)-0833, 2021). A site's number counts its element's sites in the structure's order.", "Spin–orbit coupling is left out, which can move the gradients at and beside In. In our tests it moved some heavy elements' by next to nothing, and Bi's in Bi₂Se₃ by over half.", "The remaining notes are on the crystal's structure and ground state.", "The gap in r²SCAN is typically 20 to 30% too narrow, by our tests."], "values": {"sites": {"Ba1": {"Vzz_1e21_V_per_m2": -7.93, "asymmetry": 0.0, "isotope": "137Ba", "quadrupole_coupling_size_MHz": 45.2, "highest_NQR_line_MHz": 22.6}, "Ba2": {"Vzz_1e21_V_per_m2": -8.83, "asymmetry": 0.0, "isotope": "137Ba", "quadrupole_coupling_size_MHz": 50.4, "highest_NQR_line_MHz": 25.2}, "In": {"Vzz_1e21_V_per_m2": 7.56, "asymmetry": 0.0, "Vzz_axis": "along c (towards a neighbouring O)", "isotope": "115In", "quadrupole_coupling_size_MHz": 141, "highest_NQR_line_MHz": 23.5}, "O1": {"Vzz_1e21_V_per_m2": 3.28, "asymmetry": 0.0, "isotope": "17O", "quadrupole_coupling_size_MHz": 2.03, "highest_NQR_line_MHz": 0.608}, "O2": {"Vzz_1e21_V_per_m2": 7.35, "asymmetry": 0.32, "isotope": "17O", "quadrupole_coupling_size_MHz": 4.55, "highest_NQR_line_MHz": 1.34}, "F": {"Vzz_1e21_V_per_m2": 0.022, "asymmetry": 0.0}}}, "structure": {"origin_choice": 2, "cell": {"a": 4.178, "c": 13.922}, "sites": [["Ba", "2c", 0.25, 0.25, 0.1021], ["Ba", "2c", 0.25, 0.25, 0.3801], ["In", "2c", 0.25, 0.25, 0.7664], ["O", "2c", 0.25, 0.25, 0.918], ["O", "4f", 0.75, 0.25, 0.259], ["F", "2c", 0.25, 0.25, 0.5743]], "relaxed_in": "r²SCAN", "starting_structure": "a calculated one from the Materials Project"}, "ground_state": {"method": "r²SCAN", "program": "dft", "energy_above_hull_meV_per_atom": 0, "magnetic_order": "none"}, "notes_on_the_results": {"notes": ["By Löwdin's projections, In's p orbital along the axis of Vzz holds 0.41 electrons, and the two across it 0.43 each on average. These counts move charge from anions to cations, so they compare only between sites with like neighbours, and to about 0.03 electron. So small an imbalance says little about the gradient."]}, "run_times": {"this_property": ["r²SCAN single point with electric field gradients (14 atoms, 243 k-points): 5 s on 4 vCPUs (AMD EPYC).", "r²SCAN single point (14 atoms, 243 k-points): 9 s on 4 vCPUs (AMD EPYC).", "Together these used 56 vCPU-seconds."]}}